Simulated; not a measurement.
{"formula": "C12H8N2O4Zn", "space_group": "Fdd2", "property": "Bader charges", "method": {"name": "r²SCAN+rVV10, with Bader's analysis of the density", "program": "our DFT code", "known_error": "In our tests on over 100 crystals, our DFT code's and VASP's mean charges of an element differed by 0.01 e in the median, and by about 0.3 e at most, in perchlorates, where our DFT code's match a calculation with all the electrons."}, "notes": ["Sites are numbered by element in the order of the structure's list, and are given only where an element's atoms differ by 0.05 e or more.", "A Bader charge is not an oxidation state: in a salt it's usually smaller, and in an alloy it also counts how the atoms share the space.", "Our own script averages the atoms' charges, and gives any maximum of the density on a bond between two like atoms of a non-metal or metalloid to those atoms.", "The remaining notes are on the crystal's structure and ground state.", "The gap in r²SCAN+rVV10 is typically 20 to 30% too narrow, by our tests."], "values": {"mean_charges_e": {"N": -1.35, "H": 0.12, "Zn": 1.33, "C": 0.45, "O": -1.25}, "charges_of_unlike_sites_e": {"H1": 0.16, "H2": 0.15, "H3": 0.11, "H4": 0.08, "C1": -0.01, "C2": -0.03, "C3": 0.5, "C4": 0.53, "C5": 1.72, "C6": -0.02}, "mean_basin_volumes_Å3": {"N": 14.3, "H": 5.9, "Zn": 10.2, "C": 9.7, "O": 16.8}}, "structure": {"cell": {"a": 12.636, "b": 19.522, "c": 8.938}, "sites": [["N", "16b", 0.0919, 0.0616, 0], ["H", "16b", -0.0005, 0.1475, 0.0349], ["H", "16b", 0.0269, 0.0759, 0.5079], ["H", "16b", 0.0545, 0.2319, 0.209], ["H", "16b", 0.1166, 0.2245, 0.8846], ["Zn", "8a", 0, 0, 0.1356], ["C", "16b", 0.0025, 0.3244, 0.1005], ["C", "16b", 0.0248, 0.3935, 0.0784], ["C", "16b", 0.071, 0.1286, 0.9816], ["C", "16b", 0.0708, 0.2856, 0.1877], ["C", "16b", 0.0938, 0.2088, 0.5366], ["C", "16b", 0.1135, 0.4209, 0.1479], ["O", "16b", 0.1058, 0.4263, 0.6858], ["O", "16b", 0.1211, 0.2667, 0.5819]], "relaxed_in": "r²SCAN+rVV10", "starting_structure": "a measured one from the Crystallography Open Database"}, "ground_state": {"method": "r²SCAN+rVV10", "program": "our DFT code", "energy_above_hull_meV_per_atom": 208, "magnetic_order": "none"}, "notes_on_the_results": {"notes": ["The basins leave out 2% of the cell, where the density is under 0.001 electrons per bohr³.", "The remaining notes are on the crystal's structure and ground state.", "Its volume ends 6% smaller than in the measured structure from which it began. The calculation leaves out thermal and zero-point expansion."]}, "run_times": {"this_property": ["Our DFT code, r²SCAN+rVV10 single point with Bader charges (54 atoms, 75 k-points): 40 s on 16 vCPUs (AMD EPYC)."]}}